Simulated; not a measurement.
{"subject": "Diffusion of one Sn adatom on V(110)", "series": ["Adatoms on V(110), in which the adatom changes", "Sn adatoms on metals' bcc (110) faces, in which the substrate's metal changes"], "substrate": "The cell has V₆₄ and one adatom, in 10.25 × 10.25 Å at 109°, and is 21.7 Å high. It was cut from the bcc crystal (a = 2.959 Å in PBEsol), with close-packed rows along x, and its lowest 32 atoms are held. The clean slab was relaxed in each semilocal method, also from one random shake, which found nothing lower by over 0.02 eV. No other reconstruction was tried, whatever the real face does.", "method": {"PBEsol": "Plane-wave PAW in the DFT code, with a cutoff of 420 eV (the middle of a smooth one), 3 × 3 k-points centred on Γ, Gaussian smearing of 0.15 eV extrapolated to zero, and a dipole correction. Sites and saddles were run without spin, unless a test of each found a lower magnetic state. Each site and saddle is converged to 0.03 eV/Å on DFT's own forces, and each saddle's DFT curvature along its path is negative or nearly zero, unless a doubt says otherwise. Forces had an SCF tolerance of 1e-6 eV an atom, which is looser than the default. Each energy had the default, and the program's search for lower electronic states. In a magnetic slab that search keeps the order of the slab's moments.", "r²SCAN+rVV10": "Converged in the same way at its own lattice constant (+0.6%), with a cutoff of 450 eV. Its points began at PBEsol's, and it had no search of its own for other sites or paths.", "RPBE": "Converged in the same way at its own lattice constant (+2.1%), with a cutoff of 420 eV. Its points began at PBEsol's, and it had no search of its own for other sites or paths.", "search": "The learned potential PET-OMat-S v1.0.0 and then PET-OMAD-S v1.0.0, corrected to this case's 13 PBEsol points, proposed the structures. From 6 unlike places it found 1 site and traced 2 paths between sites, and 6 exchanges with one surface atom, of which DFT followed the lowest if it came within about 0.6 eV of the hops. Every energy here is DFT's, but which sites a saddle joins, and the stability of each point in other directions, rest on that corrected potential. An exchange that DFT didn't follow can still end far below the adatom's lowest site.", "left_out": "The energies have no zero-point or thermal part, and no spin–orbit coupling. The cell is neutral, and the surface has no defects but those named."}, "known_errors": ["Against 87 measured barriers on flat faces, mostly of metals, r²SCAN+rVV10's median error is 26% (0.08 eV), more often too high than too low, which misses our mark of 20%. Between cases that share an adatom or a substrate and differ by over 0.1 eV, it has the right order in 169 of 186 pairs, with a mean error of 47% of the mean difference. The measurements have errors too, and those of different laboratories sometimes differ severalfold. On the 67 that all three have, the median errors are 25% in r²SCAN+rVV10, 26% in PBEsol and 19% in RPBE.", "Against 26 measured adsorption energies of metal atoms, nearly all on metals, r²SCAN+rVV10's median error is 26% (0.53 eV; always guessing the measured median gives 15%), and it binds too strongly in 21. That misses our mark of 10%.", "A harder search from other starts, begun on another potential, was made for 24 random cases of this sort. It changed none of 31 barriers by over 0.03 eV, and 2 more had a value in only one of the searches. Rearranged structures are only met by chance, and it met one over 0.1 eV below the usual search's lowest in 1 of those cases. In one its lowest site was 1.6 eV (20%) higher.", "In 15 random cases on flat metals, two more layers with a finer k-mesh and more vacuum changed barriers by a mean of 0.01 eV (2% of their mean size) and at most 0.03 eV, and adsorption energies by a mean of 0.04 eV (1% or less of their mean size) and at most 0.14 eV. In 1 case the larger cell gave no barrier. In one more the two cells' lowest sites were unlike structures, 2.8 eV apart.", "In 11 random cases on flat metals, a wider cell changed barriers by a mean of 0.01 eV (3% of their mean size) and at most 0.07 eV, and adsorption energies by a mean of 0.04 eV (1% of their mean size) and at most 0.11 eV. In one more the two cells' lowest sites were unlike structures, 1.1 eV apart."], "meanings": "An adsorption energy is from the clean slab and the free atom, and is negative where the atom binds. A barrier for hopping is the highest saddle on the lowest route that was found from the adatom's lowest site to a copy of it, less that site's energy. A structure counts as rearranged, and not as a site, if an atom of the slab has left its place, or if the adatom lies over 2 Å below where it would touch the slab from above (by covalent radii).", "doubts": ["Some of these results are doubtful; see the notes after them."], "energies_eV": {"barrier for hopping, in the easiest direction": {"PBEsol": 0.08, "r²SCAN+rVV10": 0.046, "RPBE": 0.075}, "adsorption energy": {"PBEsol": -4.373, "r²SCAN+rVV10": -4.185, "RPBE": -3.629}}, "agreement_between_methods": ["The barrier for hopping spans 0.034 eV among these 3 methods, or 51% of their mean size.", "The adsorption energy spans 0.744 eV among these 3 methods, or 18% of their mean size.", "They agree on the sign of each energy that more than one of them gives."], "rates_per_second": {"about": "At 25, 100, 250 and 400 °C, for crossing one copy of that saddle from the site that its barrier counts from, by transition-state theory with no tunnelling or recrossing. Every method takes PBEsol's prefactors, which treat the adatom alone, on a held slab, as a quantum harmonic oscillator. The prefactors haven't been checked against measurements, and an error of 0.1 eV in a barrier changes a rate 49-fold at 25 °C and 5.6-fold at 400 °C.", "hopping, in the easiest direction": {"prefactor": "1.0e12, 1.0e12, 1.0e12, 1.0e12 (from vibrations of 0.9, 1.8 and 3.6 THz at the site, and 1.6 and 3.7 THz across the saddle)", "note": "The barrier is under 3 kT from 25 °C in r²SCAN+rVV10 and RPBE, and from 100 °C in PBEsol. The motion is then no longer by separate hops, and the rate is only a scale.", "PBEsol": "4.4e10, 8.3e10, 1.7e11, 2.5e11", "r²SCAN+rVV10": "1.7e11, 2.4e11, 3.6e11, 4.5e11", "RPBE": "5.4e10, 9.7e10, 1.9e11, 2.7e11", "fastest_over_slowest": "3.8, 2.9, 2.1, 1.8"}}, "routes_in_PBEsol": {"barrier for hopping, in the easiest direction": "Routes of this height span the whole plane. On the corrected potential one of them has 1 move, of 2.6 Å, and advances by (-0.8, 2.4) Å."}, "sites_and_saddles_in_PBEsol": {"lowest site": {"place": "a long bridge (the lattice's own site)", "nearest_neighbours_A": "2 V at 2.71, 1 V at 3.00, 1 V at 3.03", "height_over_the_clean_slab's_outermost_atom_A": 2.24, "most_displaced_atom_of_the_slab": "V, by 0.06 Å", "adatom's_Bader_charge_e": -0.24, "adatom's_Hirshfeld_moment_muB": 0.0, "change_in_the_work_function_eV": -0.07, "atoms_around_the_adatom_A": "Sn 0.00 0.00 0.00; V -0.84 -1.25 -2.25; V 0.89 1.21 -2.25; V -1.66 1.17 -2.21; V 1.70 -1.20 -2.21; V 0.02 -0.02 -4.21; V -3.39 -1.21 -2.21; V 0.01 3.60 -2.21; V 0.04 -3.63 -2.21; V 3.43 1.18 -2.21"}, "saddle of the hop": {"energy_over_the_lowest_site_eV": 0.08, "place": "a short bridge", "nearest_neighbours_A": "1 V at 2.69, 1 V at 2.70, 2 V at 3.20", "height_over_the_clean_slab's_outermost_atom_A": 2.25, "most_displaced_atom_of_the_slab": "V, by 0.13 Å", "adatom's_Bader_charge_e": -0.22, "adatom's_Hirshfeld_moment_muB": 0.0, "change_in_the_work_function_eV": -0.08, "adatom's_rough_share_of_the_motion_along_the_path": 0.96, "atoms_around_the_adatom_A": "Sn 0.00 0.00 0.00; V 1.36 -0.03 -2.33; V -1.36 0.03 -2.33; V -0.40 -2.33 -2.16; V 0.40 2.33 -2.16; V 2.14 -2.42 -2.21; V -2.15 2.43 -2.21"}}, "clean_surface": {"work_function_eV": {"PBEsol": 4.88, "r²SCAN+rVV10": 4.93, "RPBE": 4.61}, "top_layer's_d_band_centre_from_the_Fermi_level_eV": {"PBEsol": {"V": 0.76}}, "largest_Hirshfeld_moment_of_an_atom_muB": {"PBEsol": 0.0, "r²SCAN+rVV10": 1.69, "RPBE": 0.61}}, "free_atom": {"moment_muB": {"PBEsol": 2.0, "r²SCAN+rVV10": 2.0, "RPBE": 2.0}, "has_fractional_occupations_in": ["PBEsol"]}, "notes_on_the_results": {"doubts": ["The clean slab is magnetic in r²SCAN+rVV10 (up to 1.69 μB on an atom) and RPBE (up to 0.61 μB on an atom), but not in PBEsol. That magnetism may be an error of the functional, which its values then carry."]}, "run_times": ["r²SCAN+rVV10 relaxation of a bulk metal in the DFT code (1 atoms): 10 s on 8 vCPUs (AMD EPYC).", "r²SCAN+rVV10 relaxation of a clean slab (64 atoms): 3,314 s on 16 vCPUs (AMD EPYC).", "PBEsol relaxation of a bulk metal in the DFT code (1 atoms): 11 s on 8 vCPUs (AMD EPYC).", "PBEsol relaxation of a clean slab, 2 runs (64 atoms): 143 to 254 s each on 16 vCPUs (AMD EPYC).", "search for sites and paths on the learned potential PET-OMat-S v1.0.0 (65 atoms): 193 s on 8 vCPUs (Intel Xeon).", "PBEsol single points that steer the search in the DFT code, 3 runs (65 atoms): 11 to 17 s each on one H100.", "search for sites and paths on the learned potential PET-OMAD-S v1.0.0, corrected to the DFT points so far, 3 runs (65 atoms): 60 to 508 s each on 8 vCPUs (AMD EPYC, Intel Xeon).", "PBEsol points that settle a minimum, and its search for lower states, in the DFT code (65 atoms): 28 s on one H100.", "PBEsol points that settle a saddle, and its search for lower states, in the DFT code (65 atoms): 57 s on one H100.", "PBEsol single point of a clean slab, with the search for lower states, in the DFT code (64 atoms): 211 s on 16 vCPUs (AMD EPYC).", "PBEsol states of a free atom in the DFT code (1 atoms): 70 s on 8 vCPUs (AMD EPYC).", "PBEsol single points for the adatom's vibrations in the DFT code, 2 runs (65 atoms): 18 to 19 s each on one H100.", "r²SCAN+rVV10 single point of a clean slab, with the search for lower states, in the DFT code (64 atoms): 367 s on 16 vCPUs (AMD EPYC).", "r²SCAN+rVV10 states of a free atom in the DFT code (1 atoms): 148 s on 8 vCPUs (AMD EPYC).", "r²SCAN+rVV10 points that settle a minimum, and its search for lower states, in the DFT code (65 atoms): 42 s on one H100.", "r²SCAN+rVV10 points that settle a saddle, and its search for lower states, in the DFT code (65 atoms): 43 s on one H100.", "RPBE relaxation of a bulk metal in the DFT code (1 atoms): 10 s on 8 vCPUs (AMD EPYC).", "RPBE relaxation of a clean slab, 2 runs (64 atoms): 353 to 383 s each on 16 vCPUs (AMD EPYC).", "RPBE single point of a clean slab, with the search for lower states, in the DFT code (64 atoms): 347 s on 16 vCPUs (AMD EPYC).", "RPBE states of a free atom in the DFT code (1 atoms): 39 s on 8 vCPUs (AMD EPYC).", "RPBE points that settle a minimum, and its search for lower states, in the DFT code (65 atoms): 44 s on one H100.", "RPBE points that settle a saddle, and its search for lower states, in the DFT code (65 atoms): 65 s on one H100."]}